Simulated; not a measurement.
{"formula": "Fe2Co13", "space_group": "P-1", "property": "surface energy and work function", "of": {"face": "(1 2 0)", "termination": "Fe2Co13, with Fe2Co13 at 2.03 Å beneath it as cut"}, "method": {"name": "r²SCAN on a slab", "program": "dft", "known_error": "In our r²SCAN tests on four faces of Fe and Ni, work functions were 0.25 to 1.0 eV too low, and Fe's mean surface energy matched measurement; other magnets' are untested."}, "notes": ["The slab was started in the crystal's magnetic order, and no other was tried at the face.", "The surface stress is rough: in our test on one face of a metal, it went from 0.8 to 1.9 N/m with the mesh and the thickness.", "The moments are sizes, for each element's outermost atoms, however deep those lie. Each is within a sphere whose radius is about 0.4 of its atom's shortest bond, so a change in that bond at the face changes the value by that alone.", "The cut breaks 42.1 Co–Co (2.46 to 2.54 Å), 12.4 Fe–Co (2.47 to 2.54 Å) and 1.2 Fe–Fe (2.54 Å) bonds per nm², for the two new faces together.", "The slab is bare and stoichiometric. A learned potential (PET-OMat) chose its cut and starting positions, from which r²SCAN relaxed it. A reconstruction may have been missed, and no other thickness was tried.", "The remaining notes are on the crystal's structure and ground state.", "r²SCAN puts the magnetic metals Cr, Fe and Co too low in energy beside many of their compounds, so one that has been made can seem unstable, most of all where that element is among its competing phases.", "r²SCAN can give a metal moments that are too large, or that the real one lacks, and can choose the wrong order."], "values": {"surface_energy_J_per_m2": 2.43, "work_function_eV": 5.08, "tensile_surface_stress_averaged_over_directions_N_per_m": 2.8, "outer_atoms_move_out_from_slab_middle_A": {"Co": -0.06, "Fe": 0.06}, "moment_within_spheres_of_topmost_atoms_μB": {"Co": 1.98, "Fe": 3.12}, "their_moment_within_spheres_in_the_crystal_μB": {"Co": 1.93, "Fe": 2.91}}, "structure": {"cell": {"a": 4.302, "b": 5.57, "c": 7.488, "alpha": 102.77, "beta": 106.33, "gamma": 97.58}, "sites": [["Fe", "2i", 0.4003, 0.7958, 0.5344], ["Co", "1a", 0, 0, 0], ["Co", "2i", 0.0092, 0.0028, 0.6702], ["Co", "2i", 0.1895, 0.3967, 0.2624], ["Co", "2i", 0.2018, 0.401, 0.9335], ["Co", "2i", 0.2051, 0.4005, 0.6035], ["Co", "2i", 0.3947, 0.7973, 0.1952], ["Co", "2i", 0.4043, 0.8002, 0.8699]], "relaxed_in": "r²SCAN", "starting_structure": "a calculated one from the Alexandria database", "slab": {"atoms": 90, "thickness_A": 12.2, "surface_cell": {"a": 7.49, "b": 10.85, "gamma": 96.3}}}, "ground_state": {"method": "r²SCAN", "program": "dft", "energy_above_hull_meV_per_atom": 54, "magnetic_order": "ferromagnetic"}, "run_times": {"this_property": ["The learned potential PET-OMat, first guess at the structure, which DFT may not use (15 atoms): 10 s on 4 vCPUs (AMD EPYC).", "The learned potential PET-OMat, screening and relaxations of candidate slabs, 3 runs (at most 96 atoms): from 25 s (1 face) to 3.6 min (19 faces) on 16 vCPUs, summing to 4.5 min.", "r²SCAN relaxation in a fixed cell, 2 runs (90 atoms, 18 k-points, spin-polarised, cell with vacuum): 10 min (7 steps) and 14 min (9 steps) on 16 vCPUs (Intel Xeon).", "r²SCAN single point, 2 runs (90 atoms, spin-polarised, cell with vacuum): 15 min (45 k-points) and 18 min (39 k-points) on 16 vCPUs (Intel Xeon).", "r²SCAN single point, 2 runs (15 atoms, spin-polarised): 14 s (1,248 k-points) and 14 s (1,440 k-points) on one H100 GPU.", "r²SCAN single point, 2 runs (spin-polarised): 3.5 min (15 atoms, 1,280 k-points) and 5.7 min (90 atoms, 40 k-points, cell with vacuum) on 16 vCPUs.", "r²SCAN relaxation in a fixed cell (90 atoms, 20 k-points, spin-polarised, cell with vacuum, 5 steps): 4.4 min on 16 vCPUs (AMD EPYC).", "Together these used 20 vCPU-hours and 28 s of an H100.", "These runs were for 3 cuts of its faces together."]}}